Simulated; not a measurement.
{"formula": "In2O3", "space_group": "Ia-3", "property": "relaxed structure and ground state", "method": {"name": "HSEsol", "program": "dft", "in_general": "The crystal is relaxed with density functional theory in a plane-wave PAW code, using HSEsol, a hybrid of PBEsol with a quarter of exact exchange at short range, with spin. DFT starts from a learned potential's guess (PET-MAD or PET-OMat) where that lies near the starting structure, and from the starting structure too where the guess goes far. A few collinear magnetic orders are tried wherever a moment survives, and the relaxation keeps the starting symmetry unless such an order lowers it. All this is at 0 K, for perfectly ordered crystals, without zero-point energy, spin–orbit coupling, a Hubbard U or long-range dispersion forces. Here r²SCAN relaxes each crystal first and searches its magnetic orders. HSEsol then relaxes it again on a coarser k-mesh, and its energy is corrected to the usual mesh by the change that r²SCAN shows between the two. In HSE06, where we tested it, that leaves an error of about 2 meV per atom in an insulator, and up to 20 in a metal. Where both functionals give a crystal no moments and a gap of over 0.15 eV, and r²SCAN shows that the coarser mesh displaces its structure, that is corrected in the same way.", "caveats": ["HSEsol keeps HSE06's screening length, which HSE06's authors chose partly by its agreement with 13 solids' measured band gaps, and this crystal may have been among them."]}, "structure": {"cell": {"a": 10.059}, "sites": [["In", "8a", 0, 0, 0], ["In", "24d", 0.2839, 0, 0.25], ["O", "48e", 0.0956, 0.1401, 0.6321]], "relaxed_in": "HSEsol", "starting_structure": "a measured one from the Crystallography Open Database", "before_relaxation": {"space_group": "Ia-3", "cell": {"a": 10.117}, "sites": [["In", "8a", 0, 0, 0], ["In", "24d", 0.2837, 0, 0.25], ["O", "48e", 0.0942, 0.1412, 0.6296]]}}, "values": {"volume_Å3_per_atom": 12.72, "density_g_per_cm3": 7.25, "formation_energy_eV_per_atom": -1.715, "band_gap_eV": 2.67, "least_direct_gap_eV": 2.67, "magnetic_order": "none"}, "measured": ["Measured at an unlisted temperature: a = 10.117 Å (Marezio, Acta Crystallographica, 1966; COD 2310009). The relaxed volume is 1.7% smaller. In the measured cell, the relaxed fractional coordinates put every atom within 0.04 Å of its measured place."], "notes_on_the_results": {"notes": ["Relaxed In₂O₃: space group Ia-3, 40 atoms in the primitive cell, 12.72 Å³ per atom, 7.25 g/cm³", "Neighbours: In1 has 6 O at 2.16 Å [InO₆ octahedron, angles 81 to 99°]. In2 has 6 O (2 at 2.12, 2 at 2.18 and 2 at 2.20 Å). O has 4 In at 2.12 to 2.20 Å. The shortest In–In distance is 3.32 Å.", "Formation energy: −1.715 eV per atom, from tetragonal In (space group I4/mmm) and O₂ molecules.", "Magnetism: no moments.", "r²SCAN had relaxed the crystal to 13.10 Å³ per atom.", "Band gap (HSEsol): 2.67 eV, direct, at Γ. On this structure r²SCAN's gap is 1.82 eV, and direct."]}, "run_times": {"this_calculation": ["The learned potential PET-MAD, first guess at the structure, which DFT may not use (40 atoms): 16 s on 4 vCPUs (Intel Xeon).", "r²SCAN single point, 2 runs (40 atoms, 3×3×3 k-mesh): 10 s and 43 s (spin-polarised) on 4 vCPUs.", "r²SCAN single point (40 atoms, 5×5×5 k-mesh): 3 s on one H100 GPU.", "r²SCAN single point (40 atoms, 5×5×5 k-mesh): 8 s on 16 vCPUs (AMD EPYC).", "r²SCAN relaxation (40 atoms, 3×3×3 k-mesh, 6 steps): 6 s on one H100 GPU.", "HSEsol relaxation (40 atoms, 3×3×3 k-mesh, 4 steps): 4.3 min on 32 vCPUs (AMD EPYC).", "r²SCAN single point with band energies (40 atoms, 3×3×3 k-mesh, bands at 25 k-points): 12 s on 16 vCPUs (AMD EPYC).", "r²SCAN single point with band energies (40 atoms, 3×3×3 k-mesh, bands at 2 k-points): 16 s on 4 vCPUs (AMD EPYC).", "HSEsol single point (40 atoms, 3×3×3 k-mesh): 52 s on 16 vCPUs (AMD EPYC).", "Together these used 2.7 vCPU-hours and 8 s of an H100."]}}